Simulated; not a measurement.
{"formula": "Ba2CoSi2O7", "space_group": "P-42_1m", "property": "vacancy", "of": {"defect": "Co vacancy", "charge": 0}, "method": {"name": "r²SCAN+U (U = 2.3 eV on Co) supercell, relaxed in a fixed cell", "program": "dft", "known_error": ""}, "notes": ["It is in an antiferromagnetic supercell of 96 atoms that repeats every 11.7 Å.", "With a U, the energy of elemental Co has a shift that is fitted to measured formation enthalpies.", "In the compound the chemical potential of Co is at most its element's, and wherever it is lower, the vacancy costs less by as much.", "Only the neutral defect was calculated, though in a crystal with a gap a charged one may cost less.", "The remaining notes are on the crystal's structure and ground state.", "In our tests on oxides, the gap in r²SCAN with a U missed measured ones by 0.5 eV on average, and was about as often too wide as too narrow.", "r²SCAN+U can choose the wrong magnetic order, or give one to a crystal that really has none."], "structure": {"cell": {"a": 8.239, "c": 5.415}, "sites": [["Ba", "4e", 0.1653, 0.6653, 0.4907], ["Co", "2a", 0, 0, 0], ["Si", "4e", 0.3636, 0.8636, 0.0419], ["O", "2c", 0, 0.5, 0.8632], ["O", "4e", 0.3602, 0.8602, 0.7459], ["O", "8f", 0.078, 0.1962, 0.8222]], "relaxed_in": "r²SCAN+U (U = 2.3 eV on Co)", "starting_structure": "a measured one from the Crystallography Open Database"}, "values": {"formation_energy_with_its_atom_put_in_its_element_eV": 4.77, "element_as": "Co's fitted energy", "change_of_net_moment_muB": 5.0}, "ground_state": {"method": "r²SCAN+U", "program": "dft", "energy_above_hull_meV_per_atom": 0, "magnetic_order": "antiferromagnetic"}, "notes_on_the_results": {"notes": ["Relaxing moves the nearest atoms: 4 O by 0.27 Å outwards.", "The crystal's gap in r²SCAN+U is 3.85 eV, and the vacancy leaves 2.0 empty states in it, about 0.7 eV above the valence band, and 2.0 empty states in it, about 1.3 eV above the valence band, and 4.0 empty states in it, about 1.9 eV above the valence band.", "If Co's charge in the crystal is +2, as was assumed, its vacancy leaves two holes. A U can hold them on single atoms, so relaxations were started with them on chosen atoms, and with none chosen. In the lowest, they go partly to 2 Co at 5.8 Å from the empty site. The moment within those atoms' spheres is 2.9 μB, against 2.5 in the crystal. Every start ended in that state. No start put a lone hole on a single anion. Other placements may be lower.", "A learned potential (PET-OMat) gave DFT its first guess, and found no other low minimum by pushing the atoms around this vacancy. Two further starting structures for DFT had a new bond between two of the vacancy's anions. Those gave no clearly lower form. Also relaxed: the same site from a starting structure with bonded anions, 1.79 eV higher (its largest move is O's 0.95 Å and its shortest new contact is O–O at 1.49 Å)."]}, "run_times": {"this_property": ["The learned potential PET-OMat, relaxations of a supercell with a vacancy (95 atoms, 1 defect position): 2.7 min on 16 vCPUs (AMD EPYC).", "r²SCAN+U relaxation in a fixed cell, 10 runs (9 k-points, spin-polarised): from 1.8 min (96 atoms, 6 steps) to 10 min (95 atoms, 21 steps) on 16 vCPUs (AMD EPYC), summing to 63 min.", "r²SCAN+U single point (24 atoms, 36 k-points, spin-polarised): 30 s on 4 vCPUs (AMD EPYC).", "r²SCAN+U single point, 2 runs (spin-polarised): 13 s (24 atoms, 64 k-points) and 58 s (95 atoms, 16 k-points) on 16 vCPUs (AMD EPYC).", "Together these used 18 vCPU-hours.", "Its runs, timed or not, include those on the perfect crystal, but not any shared ones behind its element's energy."]}}